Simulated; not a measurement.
{"formula": "GdPd2In", "space_group": "Fm-3m", "property": "optical response and colour of a metal", "method": {"name": "r²SCAN", "program": "dft", "known_error": "In our tests on 21 metals, its reflectance near 633 nm missed the measured one by 4 percentage points in the median, but by 19 to 28 in copper, TiN and AuAl₂, and in an earlier test by 38 in VN."}, "notes": ["The spectrum is that of independent particles, without local fields or spin–orbit coupling. The free electrons' damping isn't calculated, but taken as 0.1 eV. The transitions between bands are smeared by 0.1 eV, and their lifetimes, which would smooth peaks and dips, are left out.", "A reflectance is a flat surface's at normal incidence, and the colour is that of its mirror reflection in daylight. They and ε are means over polarisations. The film is free-standing and has that mean ε, and the sunlight is AM1.5G. The sphere is far smaller than the wavelength, and a value for a range is a mean over photon energy. The dip is the lowest clear local minimum from 390 to 750 nm, and its place is only rough.", "The lowest plasmon is taken as the first energy at which ε₁ rises through zero with an ε₂ under 2, or under 5 if that zero is sharp. The strongest peak of energy loss can lie far higher. Over 8 eV ε₁ often grazes zero, so the plasmon can be many eV wide, and another zero could have counted. Its energy hasn't been tested against measurement.", "The remaining notes are on the crystal's structure and ground state.", "A real form can lie above another if it is made at high pressure or temperature. DFT can also misrank two forms, as r²SCAN puts rutile above anatase, and hcp Co above bcc.", "r²SCAN can choose the wrong magnetic order in a metal."], "caution": "Some of these results are doubtful; see the notes after them.", "values": {"unscreened_plasma_energy_of_free_electrons_eV": 5.43, "lowest_plasmon_eV": 12.18, "interband_onset_eV": null, "reflectance_percent": {"450 nm": 25, "550 nm": 40, "633 nm": 60, "650 nm": 66}, "permittivity_at_633_nm": {"ε1": -4.9, "ε2": 4.5}, "dip_in_reflectance": {"wavelength_nm": 470, "reflectance_percent": 22}, "interband_ε2": {"0.5 eV": 88, "0.75 eV": 52, "1 eV": 23, "1.25 eV": 10, "1.5 eV": 5.6, "2 eV": 4.3, "3 eV": 7.9, "5 eV": 7.6}, "plasmonic_quality_−ε1/ε2_at_633_nm": 1.1, "colour_CIELAB": {"L*": 70, "a*": 13, "b*": 22, "C*": 25}, "sunlight_absorbed_by_an_opaque_piece_percent": 34, "daylight_through_a_10_nm_film_percent": 60, "absorption_of_a_small_sphere_in_water_um2_per_um3": {"400 to 700 nm": 30, "700 to 1350 nm": 3.9}, "mean_interband_ε2_from_800_to_2500_nm": 32}, "structure": {"cell": {"a": 6.794}, "sites": [["Gd", "4a", 0, 0, 0], ["Pd", "8c", 0.25, 0.25, 0.25], ["In", "4b", 0.5, 0.5, 0.5]], "relaxed_in": "r²SCAN", "starting_structure": "a measured one from the Crystallography Open Database"}, "ground_state": {"method": "r²SCAN", "program": "dft", "energy_above_hull_meV_per_atom": 30, "magnetic_order": "antiferromagnetic"}, "notes_on_the_results": {"notes": ["The mean ε₁ first rises through zero at 2.43 eV, but with an ε₂ of 4.5 that is too damped to count as a plasmon. With such a loss a zero counts only if its width is under a fifth of its energy, and this one's width is 0.79 eV. The lowest zero that is sharp, or has little loss, is the plasmon at 12.18 eV.", "Up to 8 eV, the mean ε₂ of the transitions between bands has a local peak of 11 at 3.4 eV. It is already over 1 at 0.3 eV, the lowest energy that is looked at, so no onset is given. A clear window, in which it stays under 1 just above the plasmon, is looked for only where the plasmon lies under 5 eV.", "Between 0.5 and 5 eV, a small sphere of it in water absorbs with its most prominent peak at 2.03 eV, where its cross-section for each volume is 45 μm² per μm³ and ε is −3.8 + 4.8i. By 5 eV that cross-section has risen further, to 54. The sphere's plasmon needs ε₁ near −3.5 and a small ε₂.", "From 5.40 eV to 5.64 eV, ε₁ is negative for one polarisation and positive for another, and that is the widest of several such stretches. But to count as hyperbolic it has to be larger in size than ε₂ in both, and no such range is 0.05 eV wide. Within that stretch it comes nearest at 5.48 eV, where ε is −0.37 + 8.1i along c and 0.34 + 8.0i along b.", "These are the figures of the magnetic order that is given, and can change much with that order. The plasma energy and colour can be far off if the moments are false. Its magnetic order, with its orbitals, has less symmetry than the structure, and so adds to any difference between polarisations. Domains, or warmth, would average that part out. r²SCAN misplaces the f levels of Gd, so the transitions from or to them are unreliable.", "The remaining notes are on the crystal's structure and ground state.", "The crystal lies 30 meV per atom above another structure of this formula, one built by analogy in space group P6_3/mmc."]}, "run_times": {"this_property": ["r²SCAN single point with independent-particle optics (8 atoms, 1,372 k-points, 90 empty bands, spin-polarised): 24 min on 16 vCPUs (AMD EPYC)."]}}